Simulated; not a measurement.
{"material": "amorphous P₁₃Te₆₅Se₂₂", "family": "selector and phase-change alloys", "design": {"base": "Te", "second": "Se", "second_percent": 22, "third": "P", "third_percent": 13, "fourth": null, "fourth_percent": 0}, "nominal_atomic_percent": {"P": 13.0, "Se": 22.0, "Te": 65.0}, "method": "One cell of this glass, which learned potentials quenched from the melt and DFT then relaxed. One cell's values scatter about the glass's. The melts were cooled under a load, which was chosen to bring six trial glasses near their measured densities. So fast a quench leaves more disorder than a real glass has, and the composition may really crystallise or unmix. VASP then calculated the cells in r²SCAN+rVV10 at one k-point, without spin. A cell counts as relaxed if no force is over 0.15 eV/Å. A learned potential proposes how the ions follow a strain or a field, and directions in which it slides are pinned. That can leave one cell's modulus a fifth too high. The moduli are Voigt's averages, an upper bound. Neighbours are counted within 0.4 Å of the sum of their covalent radii but not across four-membered rings, and their means are over the atoms. The mean bond length averages each kind of bond's median. The formation energy is from the elements' crystals and molecules, whose runs had their own cutoff and k-meshes, with no correction. The electrons' responses are plain r²SCAN's. The spectrum is of independent electrons on a finer mesh, with the empty bands raised by HSE06's shift. Tauc's line is fitted where α is 100,000 to 400,000 per cm. The index is at 1550 nm, from that spectrum alone. The index leaves out the defects' absorption, below the Tauc gap or under 0.25 eV in r²SCAN. A nearly gapless cell's index can be a fifth from the others'.", "check_against_measurements": {"summary": "Against measurements on chalcogenide films and glasses, this method's mean error, and its root-mean-square error in a change, were: density 3% low and 4% (32 cases, and 1 with no value); Young's modulus 14% low and 20% (32 cases); index 7% high and 11% (18 cases); dielectric constant κ 4% high and 24% (8 cases, and 2 with no value); Tauc gap 22% low and 29% (27 cases). Over amorphous materials of all sorts, they were 1% high and 2% for 50 bond lengths, and 1% high and 13% for 53 coordination numbers. Between like materials the Tauc gap did no better than predicting no change. There were too few cases to judge dielectric constant κ. No formation energy or thermal conductivity was compared.", "properties": {"density": {"bar": "met", "least_change_taken_as_resolved": "10%"}, "Young's modulus": {"bar": "missed, with an error in a change of 20%, against a bar of 13% and 44% for predicting no change", "least_change_taken_as_resolved": "22%"}, "refractive index": {"bar": "missed, with an error in a change of 11%, against a bar of 3.5% and 22% for predicting no change", "least_change_taken_as_resolved": "13%"}, "mean bond length": {"bar": "missed, with an error in a change of 2.7% among films, against a bar of 2% and 22% for predicting no change", "least_change_taken_as_resolved": "4%"}, "mean coordination number": {"bar": "missed, with an error in a change of 13% (15% among films), against a bar of 10% and 69% for predicting no change", "least_change_taken_as_resolved": "17%"}}, "failed": {"Tauc gap, between like materials": "an error in a change of 29%, against a bar of 9% and 24% for predicting no change"}}, "atoms_in_the_cell": {"P": 12, "Se": 22, "Te": 64}, "density_g_per_cm3": 5.073, "youngs_modulus_gpa": 17.246, "mean_coordination": 2.306, "mean_bond_length_angstrom": 2.642, "formation_energy_ev_per_atom": 0.098, "bulk_modulus_gpa": 13.26, "shear_modulus_gpa": 6.72, "failures": [], "structure_from_the_learned_potential": {"cubic_cell_side_angstrom": 14.773, "positions_angstrom": {"P": [[9.386, 8.419, 0.891], [9.568, 14.569, 9.604], [9.441, 13.84, 12.688], [10.464, 2.648, 5.72], [8.1, 2.108, 3.359], [9.509, 12.676, 10.78], [4.809, 4.578, 12.834], [7.893, 6.561, 13.106], [5.62, 6.474, 13.664], [6.019, 3.955, 1.092], [7.978, 0.518, 6.632], [12.044, 3.146, 11.79]], "Se": [[7.723, 13.958, 8.429], [11.773, 12.259, 10.726], [11.514, 8.788, 0.375], [7.497, 13.085, 13.59], [8.893, 6.22, 0.351], [5.213, 6.14, 1.093], [12.678, 2.699, 5.881], [6.415, 14.257, 5.444], [11.323, 3.13, 9.66], [1.075, 5.244, 2.117], [8.535, 6.827, 9.105], [3.95, 3.018, 1.551], [10.243, 2.92, 3.408], [8.221, 9.947, 14.483], [10.108, 0.358, 5.918], [7.007, 4.135, 3.153], [12.25, 5.389, 12.372], [9.153, 8.702, 3.004], [7.591, 2.653, 6.965], [8.917, 0.969, 11.483], [8.158, 4.443, 12.343], [3.966, 12.872, 8.626]], "Te": [[6.058, 4.796, 10.666], [1.245, 12.622, 3.387], [2.51, 5.438, 12.113], [3.304, 11.762, 6.388], [6.451, 9.746, 5.439], [12.75, 4.73, 0.025], [1.68, 7.792, 14.586], [2.843, 11.418, 12.565], [2.518, 2.318, 9.433], [9.174, 12.367, 3.396], [5.196, 2.054, 8.232], [10.225, 2.155, 14.723], [8.968, 10.784, 5.847], [14.372, 12.085, 1.18], [11.788, 6.353, 3.304], [6.541, 12.428, 2.615], [2.46, 8.546, 6.647], [11.424, 8.563, 12.242], [0.581, 3.814, 14.767], [1.156, 1.981, 3.656], [12.121, 0.926, 1.65], [0.557, 11.288, 9.706], [2.961, 0.815, 13.101], [14.553, 2.713, 11.696], [7.966, 1.023, 1.058], [4.228, 1.192, 5.771], [14.12, 14.617, 0.038], [12.53, 9.192, 3.997], [11.707, 11.199, 13.098], [3.519, 10.687, 3.1], [5.891, 9.669, 8.758], [14.611, 8.838, 2.038], [0.648, 9.738, 12.983], [12.2, 12.111, 4.435], [14.212, 5.68, 8.688], [4.368, 8.855, 12.965], [0.55, 14.45, 7.012], [11.243, 6.183, 9.33], [2.165, 8.302, 3.468], [13.11, 1.232, 8.456], [5.455, 1.038, 11.909], [3.541, 13.704, 0.184], [13.624, 0.162, 11.063], [7.319, 7.206, 4.74], [5.992, 10.148, 1.104], [11.136, 6.382, 6.026], [4.194, 5.029, 4.835], [6.579, 9.756, 11.485], [3.066, 8.33, 9.425], [5.918, 13.039, 11.558], [5.967, 5.81, 6.803], [1.59, 2.45, 6.565], [14.072, 14.741, 4.211], [0.343, 7.737, 10.437], [13.619, 7.543, 6.529], [13.913, 4.297, 3.608], [11.873, 11.932, 7.174], [4.695, 0.681, 2.228], [1.849, 5.744, 6.064], [8.842, 9.34, 8.836], [3.242, 5.194, 9.42], [14.701, 11.378, 7.037], [1.834, 13.866, 9.685], [11.788, 9.0, 9.411]]}}, "structure_relaxed_by_dft": {"cubic_cell_side_angstrom": 14.983, "positions_angstrom": {"P": [[9.725, 8.547, 0.548], [9.744, 14.675, 9.538], [9.916, 14.019, 12.65], [10.288, 2.555, 5.649], [8.183, 2.126, 3.324], [9.81, 12.817, 10.765], [5.676, 4.534, 13.0], [8.473, 6.733, 12.988], [6.242, 6.606, 13.546], [6.517, 4.135, 0.978], [7.896, 0.342, 6.724], [12.408, 3.15, 12.361]], "Se": [[7.819, 13.965, 8.52], [12.025, 12.209, 10.573], [11.846, 9.327, 0.331], [8.053, 13.227, 13.724], [9.577, 6.271, 14.962], [5.988, 6.376, 0.817], [12.497, 2.658, 6.241], [6.374, 14.438, 5.44], [11.979, 3.276, 10.141], [0.998, 5.332, 2.935], [8.62, 7.249, 9.167], [4.233, 3.57, 1.116], [10.394, 2.767, 3.343], [8.266, 9.693, 14.473], [10.023, 0.278, 5.904], [7.153, 4.201, 3.149], [12.985, 5.361, 12.743], [9.308, 8.591, 2.746], [7.515, 2.465, 7.224], [9.226, 0.88, 11.461], [8.854, 4.617, 12.108], [3.638, 12.313, 9.155]], "Te": [[6.65, 4.631, 10.709], [1.175, 13.369, 3.545], [3.231, 4.952, 12.559], [2.941, 11.578, 6.859], [6.425, 10.01, 5.253], [12.777, 5.353, 0.276], [1.071, 7.595, 14.254], [3.249, 11.65, 13.03], [2.37, 2.193, 9.656], [9.16, 12.355, 3.118], [5.204, 1.839, 8.456], [10.318, 2.01, 14.814], [8.947, 11.013, 5.637], [14.643, 12.435, 1.447], [10.792, 6.498, 3.268], [6.558, 12.704, 2.297], [2.636, 8.603, 6.918], [11.73, 8.5, 11.867], [0.606, 4.917, 0.475], [0.616, 2.39, 3.773], [12.346, 1.016, 1.52], [0.202, 10.757, 10.359], [3.15, 0.729, 13.21], [14.755, 2.301, 12.554], [8.102, 0.944, 1.116], [4.087, 1.186, 6.007], [14.405, 14.807, 0.037], [12.945, 9.648, 3.775], [11.805, 10.975, 13.211], [3.516, 10.892, 2.973], [5.805, 9.611, 8.787], [0.043, 8.715, 1.611], [0.634, 10.723, 13.174], [12.227, 12.308, 4.333], [14.322, 6.365, 8.642], [4.336, 9.036, 12.894], [0.376, 14.245, 7.665], [11.25, 6.661, 9.208], [2.302, 8.435, 3.191], [13.249, 1.149, 9.094], [5.731, 0.996, 12.151], [3.643, 14.286, 0.464], [13.611, 14.923, 11.573], [7.218, 7.395, 4.807], [5.73, 10.294, 1.241], [11.18, 6.813, 5.988], [4.221, 5.077, 5.017], [6.632, 9.792, 11.487], [3.207, 8.301, 9.664], [6.287, 13.255, 11.888], [6.144, 5.919, 6.851], [1.576, 2.441, 6.909], [14.165, 0.033, 4.698], [0.354, 7.771, 10.714], [13.677, 8.267, 6.099], [13.671, 4.299, 4.511], [11.937, 12.199, 7.118], [4.052, 1.407, 2.378], [2.02, 5.395, 6.574], [8.767, 9.762, 8.797], [3.185, 4.984, 9.794], [14.702, 11.507, 7.146], [1.524, 13.544, 10.206], [11.785, 9.521, 9.315]]}}, "run_times": ["melt and quench on a learned NEP in LAMMPS, and an anneal on PET-MAD-S 1.6, 6 runs (98 to 105 atoms): 644 to 1,158 s each on 4 vCPUs (AMD EPYC, Intel Xeon).", "r²SCAN+rVV10 relaxation in VASP, 6 runs (98 to 105 atoms): 1,642 to 2,902 s each on 16 vCPUs (AMD EPYC, Intel Xeon).", "r²SCAN response to a field in VASP (105 atoms): 9,366 s on 16 vCPUs (AMD EPYC).", "r²SCAN+rVV10 elastic constants in VASP, 6 runs (98 to 105 atoms): 1,406 to 2,212 s each on 16 vCPUs (AMD EPYC, Intel Xeon).", "HSE06 levels in VASP, 4 runs (98 to 105 atoms): 261 to 454 s each on 16 vCPUs (AMD EPYC).", "r²SCAN optical spectrum in VASP, 4 runs (98 to 105 atoms): 839 to 1,121 s each on 16 vCPUs (AMD EPYC).", "r²SCAN response to a field in VASP, with no result, 3 runs: 97 to 141 s each on 16 vCPUs (AMD EPYC)."]}